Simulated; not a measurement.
{"formula": "PbSnPoSe", "space_group": "R3m", "property": "relaxed structure and formation energy", "method": {"name": "r²SCAN+rVV10", "program": "dft", "known_error": "On compounds with a large volume per atom in our tests, it missed measured formation enthalpies by 0.06 eV per atom and volumes by 1.7% on average."}, "notes": ["A learned potential took the relaxation's first steps, and DFT finished it. No distortion of lower symmetry was looked for, except any that an order of spins or orbitals brings, so the crystal may be unstable against one.", "The hull is built from a list of measured and predicted phases of these elements, in the same method. Most of those were relaxed by a learned potential and then loosely by DFT, which in a few left the potential's cell as it was.", "Without spin–orbit coupling, which lowers free atoms of Tl, Pb, Bi and Po, the cohesive energy is too high.", "The density takes Po's mass number as 209.", "Rough estimates, from structures that learned potentials relaxed, put some other structures of this formula higher, and DFT didn't calculate them.", "Nearly all the compounds of Po from which the hull is built are copies of like elements' compounds, so a missing competing phase is likelier than usual.", "Polonium has no stable isotope, so this crystal is radioactive.", "Without spin–orbit coupling, the gap in r²SCAN+rVV10 of a compound of Pb, Bi or Po can be far wider than the real one, as it is in PbTe and Bi₂Te₃.", "With spin–orbit coupling a gap in r²SCAN+rVV10 is usually too narrow, so it needn't be nearer the real one than the gap without."], "caution": "Some of these results are doubtful; see the notes after them.", "values": {"formation_energy_eV_per_atom": -0.372, "energy_above_hull_meV_per_atom": 36, "cohesive_energy_eV_per_atom": 3.3, "band_gap_eV": 0.18, "gap_is_direct": true, "least_direct_gap_eV": 0.18, "density_g_per_cm3": 8.08, "volume_Å3_per_atom": 31.52, "magnetic_order": "none", "formation_energy_with_spin_orbit_eV_per_atom": -0.294, "band_gap_with_spin_orbit_eV": 0.0, "states_at_fermi_level_with_spin_orbit_per_eV_per_atom": 0.012, "dimensions_of_bonding": 3, "is_polar": true, "nearest_neighbours_Å": {"Pb–Se": 3.01, "Sn–Se": 3.11, "Sn–Po": 3.15}, "neighbours": {"Pb": "3 Se at 3.01 Å and 3 Po at 3.38 Å", "Sn": "3 Se at 3.11 Å and 3 Po at 3.15 Å", "Po": "3 Sn at 3.15 Å and 3 Pb at 3.38 Å", "Se": "3 Pb at 3.01 Å and 3 Sn at 3.11 Å [SePb₃Sn₃ octahedron, angles 86 to 96°]"}, "lowest_mixture_of_other_formulas": [{"formula": "PbSe", "space_group": "Fm-3m", "share_of_atoms": 0.5, "formation_energy_eV_per_atom": -0.669, "structure_is_from": "the Materials Project"}, {"formula": "SnPo", "space_group": "R3m", "share_of_atoms": 0.5, "formation_energy_eV_per_atom": -0.147, "structure_is_by_analogy": true}], "energy_above_that_mixture_meV_per_atom": 36}, "structure": {"cell": {"a": 4.458, "c": 21.976}, "sites": [["Pb", "3a", 0, 0, 0], ["Sn", "3a", 0, 0, 0.4841], ["Po", "3a", 0, 0, 0.2336], ["Se", "3a", 0, 0, 0.7377]], "relaxed_in": "r²SCAN+rVV10", "before_relaxation": {"source": "a guess, made by putting other elements into another crystal's structure, with its cell estimated from like compounds, by learned potentials and a fit to DFT's volumes", "space_group": "R3m", "cell": {"a": 4.51, "c": 22.495}, "sites": [["Pb", "3a", 0, 0, 0], ["Sn", "3a", 0, 0, 0.4818], ["Po", "3a", 0, 0, 0.229], ["Se", "3a", 0, 0, 0.7333]]}}, "notes_on_the_results": {"notes": ["The values with spin–orbit coupling rest on a further run, with no atom moved. All the others leave it out. In our tests on four compounds of Pb, formation energies lay 0.12 eV per atom below measured enthalpies on average without the coupling, and 0.03 below with it. The states at the Fermi level that it has with the coupling are averaged over about 0.1 eV, and the mesh of k-points doesn't resolve so few.", "With a gap as narrow as this crystal's, r²SCAN+rVV10 can put the wrong valley lowest, as it does in Ge.", "Through its 3 Se, Pb shares edges with 3 Sn, and corners with 6 Pb (Pb–Se–Pb 96°) and 3 Sn. Through its 3 Se, Sn shares edges with 3 Pb, and corners with 3 Pb and 6 Sn (Sn–Se–Sn 91°). That count leaves out Po.", "The formation energy is relative to fcc Pb, grey Sn, simple cubic Po and trigonal Se.", "The relaxed crystal is itself among the listed phases, one built by analogy with a form of PbSnTeSe.", "No moments survive from a start with parallel spins.", "The band gap is direct, at the zone-boundary point k = (0, 0.5, 1). Here k is in the reciprocal axes of the conventional cell.", "With spin–orbit coupling any gap is at most 0.01 eV."]}, "run_times": {"relaxation_and_ground_state": ["The learned potential PET-MAD, first guess at the structure, which DFT may not use (4 atoms): 16 s on 4 vCPUs (AMD EPYC).", "r²SCAN+rVV10 single point, 2 runs (4 atoms): 16 s (108 k-points) and 45 s (75 k-points, spin-polarised) on 4 vCPUs (Intel Xeon).", "r²SCAN+rVV10 relaxation, 2 runs (4 atoms): 3.8 min (338 k-points, 13 steps) and 6.3 min (196 k-points, 19 steps) on 4 vCPUs (Intel Xeon).", "r²SCAN+rVV10 single point with band energies, 3 runs (4 atoms, 196 k-points): from 25 s (bands at 20 k-points) to 35 s (bands at 98 k-points) on 4 vCPUs (Intel Xeon), summing to 85 s.", "r²SCAN+rVV10+SOC single point with band energies (4 atoms, 108 k-points, bands at 9 k-points): 49 s on 4 vCPUs (Intel Xeon).", "r²SCAN+rVV10+SOC single point with band energies (4 atoms, 108 k-points, with a search for the band edges over many further k-points): 1.7 min on 16 vCPUs (Intel Xeon).", "r²SCAN+rVV10+SOC single point with density of states (4 atoms, 1,323 k-points): 2.4 min on 16 vCPUs (Intel Xeon).", "Together these used 2.0 vCPU-hours."]}}